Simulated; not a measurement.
{"material": "an amorphous solid of 65.0% SiO₂, 5.0% B₂O₃, 17.6% Na₂O, 7.5% CaO, 4.9% MgO by moles", "nominal_atomic_percent": {"B": 3.36, "Ca": 2.52, "Mg": 1.65, "Na": 11.83, "O": 58.8, "Si": 21.84}, "how_its_cells_were_made": "The learned potential PET-MAD-S 1.6 cooled 6 melts of about 101 atoms (starting temperature 3900 to 4500 K) at 110 to 120 K/ps, with its pressure corrected to DFT's, to 45% of their starting temperature, and then to 300 K in a few ps. VASP, in r²SCAN+rVV10 without spin, then relaxed each glass's atoms and volume at 0 K. Springs kept the hot anions from pairing. So fast a quench leaves more disorder than a real glass has, and the composition may really crystallise or unmix.", "cell": "Number 3 of 6. One cell's values scatter about the glass's.", "atoms_in_the_cell": {"B": 3, "Ca": 3, "Mg": 2, "Na": 13, "O": 60, "Si": 22}, "structure": {"method": "A learned potential's quench, last relaxed in r²SCAN+rVV10 by our DFT code.", "cubic_cell_side_angstrom": 11.43, "positions_angstrom": {"B": [[9.16, 2.34, 11.15], [7.37, 8.81, 7.87], [6.9, 10.75, 6.29]], "Ca": [[3.35, 7.53, 4.45], [10.39, 4.21, 6.55], [6.02, 3.25, 10.24]], "Mg": [[7.86, 6.26, 9.12], [7.51, 9.92, 1.62]], "Na": [[9.02, 1.52, 2.51], [7.37, 7.63, 5.48], [1.16, 6.92, 2.25], [0.53, 2.78, 0.04], [10.51, 10.79, 0.49], [1.26, 4.25, 3.78], [7.03, 6.37, 0.37], [7.22, 0.03, 10.24], [10.13, 4.84, 1.61], [4.27, 6.43, 10.11], [6.95, 4.14, 7.36], [4.5, 9.07, 1.27], [2.53, 0.73, 9.06]], "O": [[11.28, 10.29, 7.56], [10.77, 6.86, 5.98], [5.88, 10.87, 0.78], [2.39, 2.18, 1.8], [2.58, 8.82, 2.79], [6.75, 9.5, 6.8], [0.75, 3.03, 5.74], [6.58, 8.29, 1.97], [9.23, 4.96, 8.46], [9.0, 10.42, 2.85], [10.29, 9.31, 9.79], [4.73, 3.91, 3.23], [10.11, 0.82, 6.34], [1.42, 9.73, 9.6], [8.48, 9.99, 11.42], [2.62, 1.84, 4.33], [5.09, 6.21, 1.81], [1.03, 7.67, 11.37], [9.76, 3.66, 10.83], [4.07, 0.32, 2.6], [10.8, 5.97, 10.28], [6.59, 0.97, 2.68], [7.59, 0.31, 6.95], [11.38, 9.28, 2.55], [1.19, 0.34, 5.92], [7.89, 2.13, 10.76], [7.51, 7.5, 7.69], [5.55, 7.23, 4.27], [9.99, 1.56, 0.43], [7.78, 9.54, 8.96], [0.31, 7.79, 8.2], [5.23, 2.73, 8.17], [1.49, 11.35, 2.92], [2.97, 4.11, 8.21], [6.34, 10.96, 5.04], [1.05, 5.55, 7.25], [3.5, 8.51, 10.82], [0.85, 5.11, 0.81], [6.73, 4.34, 4.85], [2.85, 5.7, 3.12], [1.61, 10.07, 0.67], [6.35, 5.32, 9.85], [3.73, 4.26, 0.86], [2.95, 1.89, 6.93], [1.89, 7.79, 6.01], [8.62, 2.86, 6.81], [8.43, 7.45, 10.52], [8.89, 5.64, 4.95], [10.74, 10.13, 4.94], [8.15, 1.36, 4.67], [7.43, 5.95, 2.82], [4.35, 3.99, 5.96], [8.77, 3.7, 3.05], [5.54, 2.0, 4.86], [1.94, 5.75, 9.82], [4.88, 1.96, 0.73], [2.72, 2.36, 10.62], [0.24, 3.87, 8.97], [11.09, 5.9, 3.49], [9.49, 8.05, 4.0]], "Si": [[1.48, 9.84, 2.3], [10.15, 6.64, 4.5], [1.58, 4.77, 8.57], [0.74, 7.1, 6.8], [0.09, 9.27, 8.77], [8.73, 8.97, 10.23], [5.3, 3.59, 4.7], [1.8, 1.84, 5.75], [10.1, 9.53, 3.57], [6.63, 0.96, 4.3], [6.16, 7.01, 2.82], [11.18, 11.07, 6.16], [2.0, 8.94, 10.94], [3.38, 2.69, 0.57], [3.96, 3.14, 7.34], [5.35, 0.66, 1.63], [8.62, 1.4, 6.25], [4.02, 5.05, 2.28], [10.27, 4.59, 9.62], [7.97, 4.78, 3.84], [2.65, 1.05, 2.94], [0.82, 6.09, 11.0]]}}, "density": {"method": "The volume that VASP's r²SCAN+rVV10 gave after the learned potential's quench.", "known_error": "It was 4% from the measured density (root mean square) in 45 oxide glasses and dense films.", "g_per_cm3": 2.31}, "thermal_conductivity": {"method": "Calculated by the harmonic theory of Allen and Feldman, in r²SCAN+rVV10 without spin, by our plane-wave PAW DFT code. That relaxed the cell's atoms again at its volume, to 0.003 eV/Å, and found its force constants by perturbation theory, at 500 eV and Γ. They were interpolated to 4×4×4 wavevectors, with the long-ranged forces of the Born charges. A mode's diffusivity sums its couplings to the others by the heat flux, and we gave that sum's delta function a Gaussian's standard deviation of 1.2 meV, which is four spacings of the lower half of the modes. The modes have Bose–Einstein statistics, and the structure is frozen at every temperature. Anharmonicity, the long free paths of sound waves, any electrons' heat and a film's interfaces are left out.", "known_error": "It usually reads low, and it failed its check on films. For about 55 bulk oxide glasses at room temperature, it gave a median 0.8 of the measured value, and 0.65 to 1.1 for eight in ten. About a quarter of those were measured as diffusivities, which we multiplied by our own heat capacities. For 19 oxide and nitride films the median was 0.8 too, but that range was 0.5 to 1.6, and it predicted the changes between one laboratory's films no better than assuming none. In–Zn and In–Ga–Zn oxides read 0.45 to 0.75, and no oxide of Hf or Zr could be checked. Other temperatures are nearly unchecked, and the cold values can be much lower still, as Si₃N₄'s was at 100 K.", "at_300_k_w_per_m_k": 0.746, "along_x_y_and_z_at_300_k_w_per_m_k": [0.736, 0.757, 0.746], "by_temperature_w_per_m_k": {"100 K": 0.424, "150 K": 0.557, "200 K": 0.644, "250 K": 0.703, "300 K": 0.746, "400 K": 0.805, "500 K": 0.842, "600 K": 0.866}}, "dielectric_response": {"method": "Perturbation theory in r²SCAN+rVV10 by our DFT code, on a shifted 2×2×2 mesh, with the ions' part from the harmonic modes at Γ. One soft mode can dominate that part in a cell.", "known_error": "These weren't themselves checked against measurements. In 356 oxide cells both constants were a median 2% above those of a method in VASP, whose static constant erred by about 25% against measured oxides. That one was 1.6 to 1.8 times too high for five of nine films with much La or Zr, and only 0.4 to 0.6 of the four highest measured constants, those of Nb₂O₅, SrTa₂O₆, LaLuO₃ and a bismuth borate.", "electronic_dielectric_constant": 2.24, "static_dielectric_constant": 6.03, "mean_born_charges_e": {"B": 2.04, "Ca": 2.23, "Mg": 1.88, "Na": 1.06, "O": -1.61, "Si": 3.02}}, "run_times": ["r²SCAN+rVV10 relaxation, perturbation theory with a field and Allen–Feldman sums in our DFT code (103 atoms): 492 s on 16 vCPUs (AMD EPYC)."]}